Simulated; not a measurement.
{"conductor": "Au (fcc)", "boundary": "Σ51 (117)[1-10] symmetric tilt boundary", "disorientation_deg": 22.8, "series": ["The resistance of grain boundaries in Au (fcc): symmetric tilt about [1-10]", "The resistance of the Σ51 (117)[1-10] symmetric tilt boundary in cubic conductors"], "method": "Landauer transmission at zero bias between two semi-infinite perfect crystals, from plane-wave PAW DFT in our DFT code, in r²SCAN, PBEsol, LAK (the meta-GGA of Lebeda, Aschebrock and Kümmel) and PBEsol+SOC (with spin–orbit coupling), all on one structure. The junction's potential comes from a slab of 94 atoms, with about 15 Å or more of each crystal, k-points that span 38 Å or more, a Gaussian smearing of 0.1 eV and no search for lower electronic states. Each crystal's potential comes from a bulk run of its own. The plane waves fade out smoothly around 420 eV in r²SCAN, 330 eV in PBEsol, 570 eV in LAK and 330 eV in PBEsol+SOC. The conductance per area, G, is averaged over the electrons' energies at 300 K, with the atoms at rest, and is summed over 1,292 inequivalent k-points in r²SCAN, which the program refined. With G₁ and G₂ the perfect crystals' ballistic conductances, the specific resistance is 1/G − (1/G₁ + 1/G₂)/2, a formula that takes the arriving electrons' directions to be randomised. 1 fΩ m² is 10⁻¹⁵ Ω m². In r²SCAN, PBEsol, LAK and PBEsol+SOC we left out the program's second self-consistent run, at 300 K and on refined k-points.", "structure_found_by": "The clean boundary is flat, ordered and at 0 K. 932 trials on interatomic potentials, ranked by the learned potential PET-MAD, proposed its forms. r²SCAN relaxed the best in a periodic bicrystal, whose boundaries are about 13 Å apart, and this is the lowest that ended soundly, or the simplest that ties with it. It was then set between two perfect crystals at r²SCAN's lattice, which were held at the offset of that bicrystal's grains, and r²SCAN relaxed the 25 Å between them again, in a slab with about 7 Å or more of each.", "tests": "On 15 ordered grain boundaries in 11 conductors, 25 Å of each crystal in the slab changed the resistance by at most 0.5%. Relaxing a region about 10 Å thicker around each of those boundaries changed its resistance by at most 2%. As a second code, SIESTA with TBtrans repeated 200 of our smaller ordered boundaries in PBEsol, on the same structures and by the same formula. Of those, 95 had a guest, and 183 were drawn at random. It gave no result on 2 more. Our DFT code's whole resistance differed from SIESTA's by a median 1.3%, and by at most 20%.", "lab_check": "This method missed its lab check. As a share of what measured polycrystals show for each boundary crossed, which is itself uncertain by up to twofold, the median resistance of clean coincidence boundaries was about 90% in Al, 20% in Cu and 20% in Ni. Against less certain measurements it was about 50% in Au and 80% in Mo. Aluminium's coherent twin resisted 9 times as much as in its one measurement, in each of two programs. Earlier studies by this method missed too, as real boundaries in bulk metals resisted more than the calculated ones.", "results": {"r²SCAN": {"specific_resistance_fOhm_m2": 0.161, "conductance_per_fOhm_m2": 0.7679, "perfect_crystal's_ballistic_conductance_per_fOhm_m2": 0.876, "percent_of_channels_reflected": 12.3, "program's_estimate_of_the_k_sum's_error_in_the_conductance_percent": 0.2}, "PBEsol": {"specific_resistance_fOhm_m2": 0.167, "conductance_per_fOhm_m2": 0.7634, "perfect_crystal's_ballistic_conductance_per_fOhm_m2": 0.875, "percent_of_channels_reflected": 12.8, "program's_estimate_of_the_k_sum's_error_in_the_conductance_percent": 0.2}, "LAK": {"specific_resistance_fOhm_m2": 0.154, "conductance_per_fOhm_m2": 0.7725, "perfect_crystal's_ballistic_conductance_per_fOhm_m2": 0.877, "percent_of_channels_reflected": 11.9, "program's_estimate_of_the_k_sum's_error_in_the_conductance_percent": 0.2}, "PBEsol+SOC": {"specific_resistance_fOhm_m2": 0.187, "conductance_per_fOhm_m2": 0.7525, "perfect_crystal's_ballistic_conductance_per_fOhm_m2": 0.875, "percent_of_channels_reflected": 14.0, "program's_estimate_of_the_k_sum's_error_in_the_conductance_percent": 0.5}}, "range_across_methods_as_percent_of_their_mean": 19.2, "resistivity_that_one_such_boundary_across_a_line_every_10_nm_would_add_uOhm_cm": {"r²SCAN": 1.61, "PBEsol": 1.67, "LAK": 1.54, "PBEsol+SOC": 1.87}, "copper_calculated_likewise": {"boundary": "Σ51 (117)[1-10] symmetric tilt boundary", "specific_resistance_fOhm_m2": {"r²SCAN": 0.123, "PBEsol": 0.124, "LAK": 0.127}, "this_boundary's_over_that": {"r²SCAN": 1.3, "PBEsol": 1.3, "LAK": 1.2}}, "the_boundary": {"about": "In r²SCAN, for the clean boundary in the periodic bicrystal. A bond joins atoms within 3.52 Å. An atom is disturbed if its neighbours lie, as a root mean square, over a tenth of the shortest bond from their places in either grain.", "lattice_constants_A": [4.124, 4.124, 4.124], "energy_J_m2": 0.342, "excess_volume_A3_per_A2": 0.3, "repeat's_area_A2": 30.4, "the_boundary's_plane_is": "no mirror or glide plane", "disturbed_atoms_per_nm2": 36.2, "net_bonds_missing_per_nm2": 16.5, "shortest_distances_A": {"bicrystal": {"Au–Au": 2.76}, "bulk": {"Au–Au": 2.92}}}, "its_electrons": {"method": "r²SCAN", "percent_reflected_at_0.15_eV_below_the_Fermi_level_at_it_and_0.15_eV_above": [12, 12, 13], "least_and_most_Bader_charge_e": {"between_the_crystals": {"Au": [-0.02, 0.01]}, "in_the_lower_crystal": {"Au": 0.0}}}, "structure": {"repeat_in_the_plane_A": [[2.9164, 0.0, 0.0], [1.4582, 10.4138, 0.0]], "lower_crystal": {"fills_the_heights_below_A": 0.918, "vectors_A": [[-2.9164, 0.0, 0.0], [1.4582, -10.4138, 0.0], [0.0, 2.8587, 0.5775]], "atoms_A": [["Au", 1.458, 1.794, 6.405]]}, "atoms_between_A": [["Au", 2.916, 7.306, 1.203], ["Au", 2.916, 10.169, 1.79], ["Au", 1.458, 2.611, 2.366], ["Au", 1.458, 5.464, 2.936], ["Au", 1.458, 8.32, 3.508], ["Au", 2.916, 0.782, 4.104], ["Au", 2.916, 3.641, 4.689], ["Au", 2.916, 6.466, 5.247], ["Au", 2.916, 9.338, 5.803], ["Au", 1.458, 1.842, 6.417], ["Au", 1.458, 4.655, 7.05], ["Au", 1.458, 7.456, 7.537], ["Au", 0.0, -0.001, 8.056], ["Au", 2.916, 2.869, 8.803], ["Au", 2.916, 5.625, 9.427], ["Au", 2.916, 8.604, 9.725], ["Au", 1.458, 0.939, 10.365], ["Au", 1.458, 3.767, 11.28], ["Au", 1.458, 7.009, 11.512], ["Au", 2.916, 9.246, 12.535], ["Au", 2.916, 1.457, 12.689], ["Au", 2.916, 5.46, 13.266], ["Au", 1.458, 3.241, 14.352], ["Au", 1.458, 0.293, 14.881], ["Au", 2.916, 7.787, 15.037], ["Au", 2.916, 5.05, 16.026], ["Au", 2.916, 2.124, 16.615], ["Au", 1.458, 9.585, 17.026], ["Au", 1.458, 6.851, 17.615], ["Au", 1.458, 3.958, 18.314], ["Au", 1.458, 1.037, 18.835], ["Au", 2.916, 8.628, 19.374], ["Au", 2.916, 5.796, 19.979], ["Au", 2.916, 2.896, 20.58], ["Au", 2.916, 0.035, 21.138], ["Au", 1.458, 7.608, 21.713], ["Au", 1.458, 4.748, 22.291], ["Au", 1.458, 1.879, 22.88], ["Au", 2.916, 9.437, 23.453], ["Au", 2.916, 6.579, 24.029], ["Au", 2.916, 3.721, 24.604], ["Au", 2.916, 0.86, 25.188]], "upper_crystal": {"fills_the_heights_above_A": 25.473, "vectors_A": [[2.9164, 0.0, 0.0], [-1.4582, 10.4138, 0.0], [0.0, -2.8587, 0.5775]], "atoms_A": [["Au", 2.916, 8.62, 19.409]]}}, "run_times": ["r²SCAN relaxation between two leads, in our DFT code (66 atoms): 143 s on 32 vCPUs (AMD EPYC 9755).", "r²SCAN transmission in our DFT code (94 atoms): 1,580 s on 32 vCPUs (AMD EPYC).", "PBEsol transmission in our DFT code (94 atoms): 1,938 s on 32 vCPUs (AMD EPYC 9755).", "LAK transmission in our DFT code (94 atoms): 3,056 s on 32 vCPUs (AMD EPYC 9755).", "PBEsol+SOC transmission in our DFT code (94 atoms): 322 s on one H100."]}